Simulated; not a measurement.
{"formula": "NaCaB5O6(OH)6·5H2O", "space_group": "P-1", "property": "effective masses", "method": {"name": "r²SCAN+rVV10 without spin–orbit coupling or phonons, as the bare bands' conductivity masses, averaged over each edge's carriers at 300 K", "program": "The DFT code and BoltzTraP2 26.3.1", "known_error": "We have no test on bands as narrow as its holes', whose masses depend strongly on the functional, and whose real carriers often hop as small polarons, while in our tests the electrons' masses of 12 semiconductors were 8% off HSE06's."}, "notes": ["A carrier's mass is the harmonic mean over directions.", "The distance to the next band is the least at one k-point, among the states within 0.1 eV of the edge.", "A density-of-states mass gives the effective density of states at 300 K, and can lie under the conductivity mass where a band isn't parabolic.", "Values are capped at 50 mₑ. A heavier mass is only rough, and the interpolation's noise can make it far too light.", "Coordinates of k are in the reciprocal axes of the conventional cell.", "The remaining notes are on the crystal's structure and ground state.", "The gap in r²SCAN+rVV10 is typically 20 to 30% too narrow, by our tests."], "values": {"electron_mass_mₑ": 0.62, "electron_masses_by_direction_mₑ": {"at 6° from a": 0.57, "at 8° from the normal to the ac plane": 0.62, "at 6° from c": 0.69}, "electron_mass_within_layers_mₑ": 0.61, "electron_density_of_states_mass_mₑ": 0.61, "effective_density_of_conduction_states_at_300_K_per_cm3": 1.2e+19, "conduction_bottom_at": "Γ", "distance_to_the_next_conduction_band_eV": 1.06, "hole_mass_mₑ": 28, "hole_masses_by_direction_mₑ": {"at 2° from b": 12, "at 10° from the normal to the bc plane": "over 50", "at 15° from the normal to the ab plane": "over 50"}, "hole_mass_within_layers_mₑ": "over 50", "hole_density_of_states_mass_mₑ": 13, "effective_density_of_valence_states_at_300_K_per_cm3": 1.1e+21, "valence_top_at": "zone-boundary point k = (0, 0.5, −0.5)", "distance_to_the_next_valence_band_eV": 0.02}, "structure": {"cell": {"a": 6.563, "b": 8.67, "c": 12.661, "alpha": 105.46, "beta": 90.37, "gamma": 108.47}, "sites": [["Na", "2i", 0.2472, 0.4759, 0.0006], ["Ca", "2i", 0.3014, 0.1427, 0.527], ["H", "2i", 0.0295, 0.7867, 0.5538], ["H", "2i", 0.0931, 0.5844, 0.8427], ["H", "2i", 0.0644, 0.0836, 0.7097], ["H", "2i", 0.0957, 0.0999, 0.919], ["H", "2i", 0.1255, 0.1452, 0.1085], ["H", "2i", 0.1158, 0.4009, 0.3254], ["H", "2i", 0.1289, 0.8226, 0.8168], ["H", "2i", 0.184, 0.4352, 0.6322], ["H", "2i", 0.2953, 0.0751, 0.7311], ["H", "2i", 0.3352, 0.1877, 0.9724], ["H", "2i", 0.2902, 0.5774, 0.4823], ["H", "2i", 0.3239, 0.8035, 0.0904], ["H", "2i", 0.3289, 0.7988, 0.9634], ["H", "2i", 0.4308, 0.5359, 0.6444], ["H", "2i", 0.3935, 0.3608, 0.8022], ["H", "2i", 0.4922, 0.4449, 0.1797], ["B", "2i", 0.1022, 0.6481, 0.2269], ["B", "2i", 0.2206, 0.7628, 0.4279], ["B", "2i", 0.2119, 0.1893, 0.2755], ["B", "2i", 0.3338, 0.9479, 0.2992], ["B", "2i", 0.4256, 0.8239, 0.7701], ["O", "2i", 0.0036, 0.4844, 0.8642], ["O", "2i", 0.0619, 0.1108, 0.1722], ["O", "2i", 0.0738, 0.8408, 0.4949], ["O", "2i", 0.093, 0.6241, 0.3296], ["O", "2i", 0.1474, 0.317, 0.3539], ["O", "2i", 0.1866, 0.1897, 0.9813], ["O", "2i", 0.2103, 0.7982, 0.2083], ["O", "2i", 0.2104, 0.0634, 0.3317], ["O", "2i", 0.2186, 0.148, 0.7133], ["O", "2i", 0.2385, 0.7617, 0.8165], ["O", "2i", 0.32, 0.4322, 0.6024], ["O", "2i", 0.3378, 0.6988, 0.4943], ["O", "2i", 0.3822, 0.8961, 0.3938], ["O", "2i", 0.3939, 0.7734, 0.0229], ["O", "2i", 0.4324, 0.2643, 0.2419], ["O", "2i", 0.4633, 0.9704, 0.7426], ["O", "2i", 0.4847, 0.4645, 0.8557]], "relaxed_in": "r²SCAN+rVV10", "starting_structure": "a measured one from the Crystallography Open Database"}, "ground_state": {"method": "r²SCAN+rVV10", "program": "dft", "energy_above_hull_meV_per_atom": 0, "magnetic_order": "none"}, "notes_on_the_results": {"notes": ["Holes, whose edge lies at the zone-boundary point k = (0, 0.5, −0.5): 11.6 mₑ at 2° from b, 63 at 10° from the normal to the bc plane and 170 at 15° from the normal to the ab plane, with a harmonic mean of 27.9. Within the layers the mass runs from 38.8 mₑ at 25° from a to 80 at 9° from [111], with a harmonic mean of 52, or 43.7 with the heavier counted as 50. Their density-of-states mass, with all bands and valleys, is 12.7 mₑ. At the edge's own wavevector, the next band lies 0.06 eV lower. Among the states within 0.1 eV of the edge, that vertical distance falls to about 0.02 eV."]}, "run_times": {"this_property": ["r²SCAN+rVV10 single point with band energies, 5 runs (80 atoms, 18 k-points): from 27 s (bands at 51 k-points) to 2.0 min (bands at 320 k-points) on 16 vCPUs (AMD EPYC), summing to 6.9 min.", "BoltzTraP2, band interpolation and Boltzmann transport (80 atoms, 9 bands, 429 irreducible k-points): 7 s on 4 vCPUs (AMD EPYC).", "Together these used 1.8 vCPU-hours."]}}